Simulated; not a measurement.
{"formula": "Cs2AlPu3O12", "space_group": "R-3m", "property": "effective masses", "method": {"name": "r²SCAN without spin–orbit coupling or phonons, as the bare bands' conductivity masses, averaged over each edge's carriers at 300 K", "program": "The DFT code and BoltzTraP2 26.3.1"}, "notes": ["A carrier's mass is the harmonic mean over directions.", "The distance to the next band is the least at one k-point, among the states within 0.1 eV of the edge.", "The masses are averaged over magnetic domains.", "A density-of-states mass is that of one band with both spins which would hold as many carriers.", "The moments are held in their order, which a real crystal may have lost at 300 K. Another order, even of nearly the same energy, can halve or double a heavy mass.", "Values are capped at 50 mₑ. A heavier mass is only rough, and the interpolation's noise can make it far too light.", "In reality an actinide's 5f bands are much changed by spin–orbit coupling and by correlation, which are left out, so the figures for any edge that is made of them are only a rough guide.", "Coordinates of k are in the reciprocal axes of the conventional cell.", "The remaining notes are on the crystal's structure and ground state.", "A partly filled 5f shell has several states in r²SCAN, and a calculation can end in one that is up to 0.1 eV per atom above the lowest, with another gap and another ranking of the magnetic orders.", "r²SCAN puts the filled 5f levels of plutonium too high and the empty ones too low, so the real gap may be much wider than r²SCAN's, as it was by 1.5 to 2 eV in our tests of three dioxides.", "With spin–orbit coupling a gap in r²SCAN is usually too narrow, so it needn't be nearer the real one than the gap without.", "r²SCAN can choose the wrong magnetic order, or give one to a crystal that really has none."], "caution": "Some of these results are doubtful; see the notes after them.", "values": {"electron_mass_mₑ": 4.8, "electron_masses_by_direction_mₑ": {"in the ab plane": 4.2, "along c": 6.5}, "electron_density_of_states_mass_mₑ": 2.6, "effective_density_of_conduction_states_at_300_K_per_cm3": 1e+20, "conduction_bottom_at": "Γ", "distance_to_the_next_conduction_band_of_its_spin_eV": 0.05, "distance_to_the_conduction_bottom_of_the_other_spin_eV": 0.32, "hole_mass_mₑ": 39, "hole_masses_by_direction_mₑ": {"in the ab plane": 31, "along c": "over 50"}, "hole_density_of_states_mass_mₑ": 17, "effective_density_of_valence_states_at_300_K_per_cm3": 1.7e+21, "valence_top_at": "zone-boundary point k = (0, 0.5, 1)", "distance_to_the_next_valence_band_of_its_spin_eV": 0.0, "distance_to_the_valence_top_of_the_other_spin_eV": 0.61}, "structure": {"cell": {"a": 7.81, "c": 17.053}, "sites": [["Cs", "6c", 0, 0, 0.3733], ["Al", "3a", 0, 0, 0], ["Pu", "9d", 0.5, 0, 0.5], ["O", "18h", 0.1165, 0.8835, 0.9378], ["O", "18h", 0.1275, 0.8725, 0.1969]], "relaxed_in": "r²SCAN", "starting_structure": "a calculated one from the Alexandria database"}, "ground_state": {"method": "r²SCAN", "program": "dft", "energy_above_hull_meV_per_atom": 65, "magnetic_order": "ferrimagnetic", "kind_of_order_is_decided_in_this_method": false}, "notes_on_the_results": {"notes": ["Holes, whose edge lies at the zone-boundary point k = (0, 0.5, 1): 30.7 mₑ in the ab plane and 88 along c, with a harmonic mean of 39.2. Their density-of-states mass, that of one band with both spins which would hold as many carriers as all their valleys do, is 16.5 mₑ. At the edge's own wavevector, the next band of its spin lies 0.16 eV lower. Among the states within 0.1 eV of the edge, that vertical distance falls to zero. The other spin's edge lies about 0.61 eV lower.", "HSE06 puts the valence top at Γ, so the holes' masses may differ from these.", "The gap of these bands, 0.93 eV, is well under HSE06's, 2.60, so their edges may be other states than the real ones, or have other shapes.", "The remaining notes are on the crystal's structure and ground state.", "The ground state's moments on plutonium are the spins alone, without the orbital moments that spin–orbit coupling brings. The real moments on plutonium, and their order, may be quite different, or they may vanish.", "In its magnetic order, a distortion strains the crystal by up to 0.6% and shifts atoms by up to 0.09 Å, which is averaged out in the structure that is given."], "on_the_method": {"known_error": "We have no test on magnets or on bands as narrow as its electrons' and holes', whose masses depend strongly on the functional, and whose real carriers often hop as small polarons."}}, "run_times": {"this_property": ["r²SCAN single point with band energies, 5 runs (18 atoms, 5×5×5 k-mesh, spin-polarised): from 31 s (bands at 55 k-points) to 98 s (bands at 320 k-points) on 16 vCPUs, summing to 5.4 min.", "BoltzTraP2, band interpolation and Boltzmann transport (18 atoms, 8 bands, 223 irreducible k-points): 3 s on 4 vCPUs (AMD EPYC).", "Together these used 87 vCPU-minutes."]}}